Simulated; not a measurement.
{"formula": "LaNiO3", "space_group": "Pnma", "property": "relaxed structure and formation energy", "method": {"name": "r²SCAN", "program": "dft", "known_error": "On oxides and halides in our tests, it missed measured formation enthalpies by 0.07 eV per atom and volumes by 1% on average. Its competing phases and elements may have used any of our builds. Put on one zero, their energies agreed within 0.13 meV per atom in nine of ten, but about one magnetic run in fifty ended in another state."}, "notes": ["A learned potential took the relaxation's first steps, and DFT finished it. No distortion of lower symmetry was looked for, except any that an order of spins or orbitals brings, so the crystal may be unstable against one.", "The hull is built from a list of measured and predicted phases of these elements, in the same method. Most of those were relaxed by a learned potential and then loosely by DFT, which in a few left the potential's cell as it was.", "In our tests the cohesive energies of 22 transition metals missed by 0.4 eV per atom on average, and a compound carries its elements' errors in proportion.", "The states at the Fermi level are averaged over about 0.1 eV.", "A label such as O1 counts that element's sites, in the structure's order.", "The formation energy is relative to double hcp La, ferromagnetic fcc Ni and O₂ molecules.", "Without a U, r²SCAN can turn an insulating oxide or halide with moments into a metal.", "r²SCAN can give a metal moments that are too large, or that the real one lacks, and can choose the wrong order."], "values": {"formation_energy_eV_per_atom": -2.488, "energy_above_hull_meV_per_atom": 0, "cohesive_energy_eV_per_atom": 5.91, "band_gap_eV": 0.0, "states_at_fermi_level_per_eV_per_atom": 0.11, "unenhanced_sommerfeld_coefficient_mJ_per_K2_per_mol_of_atoms": 0.27, "density_g_per_cm3": 7.23, "volume_Å3_per_atom": 11.28, "magnetic_order": "ferromagnetic", "kind_of_order_is_decided_in_this_method": true, "net_moment_μB_per_formula_unit": 1.0, "dimensions_of_bonding": 3, "is_polar": false, "nearest_neighbours_Å": {"Ni–O": 1.94, "La–O": 2.42}, "neighbours": {"La": "12 O at 2.42 to 3.05 Å [distorted LaO₁₂ cuboctahedron]", "Ni": "6 O at 1.94 Å [NiO₆ octahedron]", "O1": "2 Ni at 1.94 Å (160° apart) and 3 La (1 at 2.42, 1 at 2.64 and 1 at 2.80 Å)", "O2": "2 Ni at 1.94 Å (164° apart) and 4 La at 2.48 to 3.01 Å"}, "shortest_distances_of_other_pairs_Å": {"La–Ni": 3.25, "La–La": 3.82, "Ni–Ni": 3.82}, "lowest_mixture_of_other_formulas": [{"formula": "La4Ni3O10", "space_group": "Cmce", "share_of_atoms": 0.85, "formation_energy_eV_per_atom": -2.693, "structure_is_from": "the Materials Project"}, {"formula": "Ni2O3", "space_group": "R-3c", "share_of_atoms": 0.125, "formation_energy_eV_per_atom": -1.069, "structure_is_by_analogy": true}, {"formula": "O2", "space_group": "C2/m", "share_of_atoms": 0.025, "formation_energy_eV_per_atom": -0.028, "structure_is_from": "the Materials Project"}], "energy_above_that_mixture_meV_per_atom": -65}, "measured": ["Measured on LaNiO3 (R-3c): Sommerfeld coefficient 2.34 mJ/(K² mol of atoms) (on a single crystal).", "Measured on LaNiO3 (R-3c): band gap 0 eV (a metal, no gap).", "Measured on LaNiO3 (phase not stated): band gap 0 eV (metallic, no gap).", "Measured on LaNiO3 (perovskite, R-3c): density 7.212 g/cm³ (from unit-cell volume).", "Measured on LaNiO3 (rhombohedral, R-3c): density 7.219 g/cm³.", "Measured on LaNiO3 (R-3c): volume 11.30 Å³/atom (diffraction).", "Measured on LaNiO3 (R-3c): volume 11.25 Å³/atom (diffraction)."], "structure": {"cell": {"a": 5.393, "b": 7.643, "c": 5.472}, "sites": [["La", "4c", 0.0124, 0.25, 0.4969], ["Ni", "4a", 0, 0, 0], ["O", "4c", 0.4975, 0.25, 0.5606], ["O", "8d", 0.2353, 0.5328, 0.7356]], "relaxed_in": "r²SCAN", "before_relaxation": {"source": "a calculated one from the Alexandria database", "space_group": "Pnma", "cell": {"a": 5.47, "b": 7.77, "c": 5.535}, "sites": [["La", "4c", 0.0266, 0.25, 0.4947], ["Ni", "4a", 0, 0, 0], ["O", "4c", 0.4923, 0.25, 0.5698], ["O", "8d", 0.2233, 0.5381, 0.7243]]}}, "notes_on_the_results": {"notes": ["Through its 12 O, La shares faces with 6 La and 8 Ni, and corners with 12 La. Through its 6 O, Ni shares faces with 8 La, and corners with 6 Ni (Ni–O–Ni 160 to 164°).", "Another structure of this formula, a measured one (COD 1000308) in space group R-3c, is level with the crystal, and has nearly the same volume.", "The relaxed crystal is itself among the listed phases, one built by analogy with a form of ErNiO₃.", "It has no gap, as the valence and conduction bands overlap, by at least 0.59 eV."]}, "run_times": {"relaxation_and_ground_state": ["The learned potential PET-OMat, first guess at the structure, which DFT may not use (20 atoms): 9 s on 4 vCPUs (AMD EPYC).", "r²SCAN single point, 2 runs (20 atoms): 15 s (36 k-points, spin-polarised) and 16 s (108 k-points, light settings) on 4 vCPUs (Intel Xeon).", "r²SCAN single point, 23 runs (spin-polarised): from 9 s (20 atoms, 144 k-points, light settings) to 1.7 min (80 atoms, 48 k-points, light settings) on 16 vCPUs, summing to 14 min.", "r²SCAN relaxation, 8 runs (spin-polarised): from 44 s (20 atoms, 200 k-points, 6 steps) to 9.3 min (80 atoms, 128 k-points, 4 steps) on 16 vCPUs, summing to 23 min.", "r²SCAN single point with band energies, 4 runs (20 atoms, 512 k-points, spin-polarised): from 56 s (bands at 11 k-points) to 73 s (bands at 8 k-points) on 16 vCPUs (Intel Xeon), summing to 4.3 min.", "Together these used 11 vCPU-hours."]}}